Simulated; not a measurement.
{"compound": "Ag3(C5HF6N2)3", "formula": "C15H3Ag3F18N6", "g_per_mol": 932.8, "ligands_with_charges_guessed_from_their_bond_lengths": {"C5HF6N2": "FC(F)(F)c1cc(C(F)(F)F)[n-]n1, bound by 2 N to 2 metal atoms"}, "crystal": "The start is a measured structure (at 100 K, Mohammad A. Omary et al., 2005, doi:10.1021/ic0508730; COD 4309967). Some of its sites were disordered, and only one of each was kept. As it's used here, it's in P-1 and is made of molecules, with 2 C15H3Ag3F18N6 in a primitive cell.", "method": "Plane-wave PAW DFT in VASP 6.6.1, at 520 eV, without spin–orbit coupling. rev-vdW-DF2 relaxed the crystal, with its cell and in its starting symmetry unless a mode at Γ proved clearly unstable, and the free molecule. r²SCAN-D4, r²SCAN+rVV10 and, in all but the dearest crystals, PBE0-D4 are single points on those structures. The compound is taken to stay this crystal and to evaporate whole: melting, other crystal forms, the loss of a ligand and decomposition weren't calculated, so a value doesn't show that it can be sublimed. Each molecule is in a cube that keeps it over 9 Å from its images, with a dipole correction. The crystal's k-mesh is 2×2×2 for its energies, in a primitive cell of 10.1×10.4×11.7 Å. PBE0's exact exchange is cut off at 7 Å in both phases. No other size of molecule was tried in the vapour. Every method shares rev-vdW-DF2's harmonic vibrations. The crystal has no thermal expansion or disorder, which overstates the entropy of sublimation and the pressure. The gas is ideal, with one conformer and any mirror image. Above its melting point the real pressure is the liquid's, which is lower. The vibrations come from finite differences, of 0.007 Å in the gas and 0.015 Å in the crystal, in a cell of 180 atoms at one k-point, with Phonopy and no dipole–dipole correction. Imaginary modes count as real, and none as under 8 cm⁻¹. By our own approximation, each group that can turn has a weak further spring, so that its entropy tends to a free rotor's and doesn't grow without limit.", "known_errors": ["In a check against measurements, rev-vdW-DF2 met our marks for enthalpies and temperatures, but missed our mark for changes between like compounds. They're mostly halides, carbonyls, cyclopentadienyls and β-diketonates, with no amide or alkoxide. Some vibrations, single points and gases' shapes were redone after its first scores.", "On 69 measured crystals the enthalpy's mean error was 13% in rev-vdW-DF2, 13% in r²SCAN-D4, 19% in r²SCAN+rVV10 and 11% in PBE0-D4, with biases of +8%, +3%, +17% and +3%. Part of that is the measurements', as two of one compound differ by 13% on average, in the 39 that have several. In rev-vdW-DF2 the change between 92 like pairs was off by 14 kJ/mol (81% of its mean size), with the right sign in 40 of the 53 changes of 10 kJ/mol or more.", "On 29, the kelvins at which a measured pressure is reached were off by 8%, 12%, 8% and 12%, in that order of methods, and the pressures by a mean 1.0, 1.6, 1.0 and 1.7 powers of ten. For the 16 metal-organics, hypothetical packings included, log10 of the calculated pressure over the measured one averaged +1.2, +1.9, +0.1 and +2.4, and 9 M(acac)3's entropies of sublimation were 12 to 20% too high, which r²SCAN+rVV10's high enthalpies offset.", "Hypothetical packings were off by 24% in 25 enthalpies and 15% in 6 temperatures, in rev-vdW-DF2. The worst temperature, ZrBr4's, was off by -44%.", "A second DFT program, our DFT code, repeated 44 early crystals' static energies on the same structures. It differed by a mean 1.5% in r²SCAN+rVV10, but was always lower in rev-vdW-DF2: by 4 to 7% for compounds with carbon, and by up to 18% for halides.", "In small crystals, 680 eV (six tested) or finer grids (five) moved the static energies by 0.6% at most. Another 3 Å on the least vacuum and the mesh's least repeat (eleven) moved them by up to 0.3%, or 2% in SbI3. A larger cell for the vibrations moved six crystals' entropies by up to 1.6%, and their lowest optical modes by up to 7%, but in 39 whose first cell had forces of over 0.04 eV/Å it moved the entropy by up to 6%, and in 17 of those a low mode by 10 to 58%. ", "For a random 30 early molecules of over 35 atoms, a longer search of the gas's shapes, from another seed, gained at most 0.6 kJ/mol (0.3% of the static energy). "], "spin": {"net_unpaired_electrons": "0", "about": "No other spin of the crystal's own molecule was calculated. The monomer's spin was chosen separately."}, "sublimation": [{"change": "Ag3(C5HF6N2)3, crystal → Ag3(C5HF6N2)3, gas", "static_energy_kJ_per_mol": {"rev-vdW-DF2": 163.6, "r²SCAN-D4": 184.4, "r²SCAN+rVV10": 220.0, "PBE0-D4": 157.4, "range": "62.6 kJ/mol, 35% of their mean size"}, "enthalpy_at_298_K_kJ_per_mol": {"rev-vdW-DF2": 158.5, "r²SCAN-D4": 179.3, "r²SCAN+rVV10": 214.9, "PBE0-D4": 152.3, "range": "62.6 kJ/mol, 36% of their mean size"}, "entropy_at_298_K_and_1_bar_J_per_mol_K": 326, "zero_point_change_kJ_per_mol": -3.2}, {"change": "1/3 Ag3(C5HF6N2)3, crystal → AgC5F6HN2 (the monomer), gas", "static_energy_kJ_per_mol": {"rev-vdW-DF2": 252.1, "r²SCAN-D4": 268.5, "r²SCAN+rVV10": 283.8, "PBE0-D4": 245.3, "range": "38.5 kJ/mol, 15% of their mean size"}, "enthalpy_at_298_K_kJ_per_mol": {"rev-vdW-DF2": 244.5, "r²SCAN-D4": 260.8, "r²SCAN+rVV10": 276.2, "PBE0-D4": 237.6, "range": "38.6 kJ/mol, 15% of their mean size"}, "entropy_at_298_K_and_1_bar_J_per_mol_K": 241, "zero_point_change_kJ_per_mol": -6.0}], "vapour_pressure_over_the_crystal": {"°C": [25, 100, 150, 200], "log10_Pa": {"r²SCAN-D4": [-9.4, -3.1, 2.1], "r²SCAN+rVV10": [-15.6, -8.1, -4.6, -1.8], "PBE0-D4": [-4.7, 0.7, 3.2, 5.1]}, "K_at_which_it_is_133_Pa_(1_Torr)": {"rev-vdW-DF2": 417, "r²SCAN-D4": 473, "r²SCAN+rVV10": 571, "PBE0-D4": 401, "range": "170 K, 37% of their mean size"}, "share_of_the_molecules_there": {"Ag3(C5HF6N2)3": {"rev-vdW-DF2": 1.0, "r²SCAN-D4": 1.0, "r²SCAN+rVV10": 1.0, "PBE0-D4": 1.0}, "AgC5F6HN2 (the monomer)": {"rev-vdW-DF2": 6.7e-16, "r²SCAN-D4": 4.2e-14, "r²SCAN+rVV10": 1.1e-10, "PBE0-D4": 2.9e-16}}}, "parts_of_the_first_static_energy_kJ_per_mol": {"parting_the_rigid_molecules_in_rev-vdW-DF2": 182.4, "their_relaxing_in_the_gas_in_rev-vdW-DF2": -18.9, "the_D4_term_of_r²SCAN-D4": 111.0, "the_D4_term_of_PBE0-D4": 194.3}, "in_rev-vdW-DF2": {"mean_bonds_Å": {"measured": {"Ag–N": 2.091}, "relaxed_crystal": {"Ag–N": 2.084}, "gas": {"Ag–N": 2.065}}, "crystal": {"density_g_per_cm3": 2.723, "short_contacts_between_molecules_Å": {"F···F": 2.7, "F···C": 3.02, "F···H": 2.6, "Ag···Ag": 3.08}, "lowest_optical_modes_at_Γ_cm-1": "18 21 25 28 30 30 32 32 34 39 44 44", "space_group": "P-1", "hall_symbol": "-P 1", "cell_Å_and_degrees": [10.096, 10.447, 11.731, 74.196, 74.657, 78.643], "fractional_sites": "Ag 0.4648 0.4982 0.8380; Ag 0.3324 0.3307 0.1382; Ag 0.1422 0.6097 0.0062; F 0.7283 0.4004 0.6867; F 0.7352 0.1945 0.6700; F 0.8969 0.2440 0.7368; F 0.5007 0.8270 0.4630; F 0.4348 0.6335 0.4796; F 0.5802 0.6443 0.5855; F 0.4099 0.0354 0.2196; F 0.6148 0.0295 0.2532; F 0.5863 0.8945 0.1499; F 0.0353 0.9747 0.8683; F 0.9279 0.8039 0.8898; F 0.9498 0.9594 0.7191; F 0.1490 0.2833 0.5333; F 0.0258 0.1543 0.4973; F 0.2391 0.1711 0.3911; F 0.7071 0.6262 0.3068; F 0.8607 0.7624 0.2030; F 0.8013 0.6316 0.1133; N 0.5667 0.3140 0.9166; N 0.3374 0.6642 0.7598; N 0.5097 0.2469 0.0302; N 0.2161 0.7097 0.8286; N 0.1412 0.4022 0.2387; N 0.0625 0.5076 0.1811; C 0.6915 0.1086 0.9520; C 0.2294 0.8343 0.6368; C 0.9355 0.4345 0.3694; C 0.6760 0.2316 0.8688; C 0.3464 0.7387 0.6445; C 0.5837 0.1232 0.0518; C 0.1505 0.8116 0.7555; C 0.0658 0.3573 0.3521; C 0.9387 0.5278 0.2586; C 0.7583 0.2678 0.7414; C 0.4653 0.7115 0.5435; C 0.5487 0.0214 0.1683; C 0.0173 0.8873 0.8069; C 0.1204 0.2422 0.4424; C 0.8280 0.6371 0.2217; H 0.7679 0.0213 0.9417; H 0.2060 0.9090 0.5575; H 0.8513 0.4245 0.4497"}, "gas": {"Ag3(C5HF6N2)3": {"search": "The learned potential OrbMol-v2 relaxed 16 shaken starts, with any groups turned, and no other isomer tried. DFT relaxed the shape that it has in the crystal's start, and the potential's lowest. They ended within 0.3 kJ/mol.", "ligand_atoms_at_bonding_distance": "Ag has 2 N (×3)", "dipole_D": 0.07, "symmetry_within_0.3_Å": {"symmetry_number": 6, "is_chiral": true}, "lowest_modes_cm-1": "9i 9 10 12 14 17 17 19 19 24 29 30", "structure_Å": "Ag -1.356 1.046 -1.024; Ag 0.665 -1.741 -0.715; Ag 0.707 0.706 1.736; F -2.572 1.722 -4.003; F -4.165 0.497 -3.129; F -3.597 0.209 -5.235; F -3.506 5.295 -0.161; F -3.881 3.202 -0.740; F -2.276 4.333 -1.713; F -0.130 -4.394 -2.489; F 1.299 -3.367 -3.795; F -0.502 -4.290 -4.659; F -0.308 2.670 4.501; F -0.127 4.832 4.133; F 1.433 3.449 3.422; F 1.807 -4.885 0.397; F 3.241 -3.777 -0.836; F 3.941 -4.892 0.932; F 1.837 -0.180 4.700; F 3.800 -1.146 4.962; F 3.610 0.670 3.732; N -1.387 -0.439 -2.459; N -1.293 2.509 0.434; N -0.579 -1.522 -2.347; N -0.491 2.374 1.518; N 1.881 -1.931 0.942; N 1.891 -0.978 1.906; C -1.758 -1.751 -4.253; C -1.574 4.339 1.717; C 3.328 -2.595 2.536; C -2.099 -0.567 -3.601; C -1.948 3.686 0.544; C -0.795 -2.317 -3.419; C -0.653 3.468 2.295; C 2.742 -2.906 1.311; C 2.758 -1.367 2.868; C -3.104 0.461 -3.994; C -2.901 4.130 -0.513; C -0.036 -3.589 -3.592; C 0.084 3.607 3.584; C 2.935 -4.112 0.455; C 3.002 -0.511 4.063; H -2.149 -2.139 -5.185; H -1.919 5.296 2.090; H 4.055 -3.170 3.097"}, "AgC5F6HN2 (the monomer)": {"search": "The learned potential OrbMol-v2 relaxed 16 shaken starts, with its groups turned and its ligands swung about the metal. DFT relaxed the shape that it has in the crystal's start, and the potential's lowest. They ended within 0.3 kJ/mol. The potential then pulled loose donor atoms onto the metal, and searched again if that helped. DFT relaxed the result, which gained under 0.3 kJ/mol, if anything.", "net_unpaired_electrons": 0, "ligand_atoms_at_bonding_distance": "Ag has 1 N", "dipole_D": 6.84, "symmetry_within_0.3_Å": {"symmetry_number": 1, "is_chiral": true}, "lowest_modes_cm-1": "12 17 59 62 97 109 164 203 223 261 344 384", "structure_Å": "Ag -1.042 -1.966 0.822; F -1.620 3.536 -1.086; F -1.336 2.406 -2.941; F 0.304 3.642 -2.146; F 3.173 0.234 1.144; F 2.487 -1.625 0.190; F 1.610 -1.002 2.097; N -0.991 0.615 -0.685; N -0.238 -0.228 0.032; C 1.114 1.473 -0.494; C -0.182 1.642 -1.007; C 1.030 0.256 0.171; C -0.710 2.792 -1.792; C 2.070 -0.513 0.888; H 1.974 2.125 -0.590"}}}, "doubts": ["Some of these results are doubtful; see the notes after them."], "notes_on_the_results": {"doubts": ["Free Ag3(C5HF6N2)3 has 5 modes under 15 cm⁻¹ in size. Unless it's only a group's turning, such a mode swings too far in the harmonic model, and each may overstate the pressure two to four times."]}, "run_times": ["r²SCAN single point on a molecule, to choose its spin, in VASP, 3 runs (15 to 45 atoms): 64 to 127 s each on 16 vCPUs (AMD EPYC).", "rev-vdW-DF2 relaxation of a crystal and its cell in VASP (90 atoms): 5,663 s on 16 vCPUs (AMD EPYC).", "rev-vdW-DF2 force constants of a crystal by finite differences in VASP, 11 runs (180 atoms): 4,368 to 7,078 s each on 16 vCPUs (AMD EPYC).", "phonons and free energies from the force constants, in Phonopy (90 atoms): 5 s on 4 vCPUs (AMD EPYC).", "single points on a crystal, up to r²SCAN+rVV10, in VASP (90 atoms): 1,698 s on 16 vCPUs (AMD EPYC).", "single points on a crystal, up to PBE0, in VASP (90 atoms): 9,571 s on 32 vCPUs (Intel Xeon).", "rev-vdW-DF2 single point on a molecule in its crystal's shape, in VASP (45 atoms): 324 s on 16 vCPUs (AMD EPYC).", "a search of a molecule's shapes, with the learned potential OrbMol-v2, 3 runs (15 to 45 atoms): 21 to 72 s each on 8 vCPUs (AMD EPYC).", "rev-vdW-DF2 relaxation of a molecule in VASP, 5 runs (15 to 45 atoms): 468 to 4,825 s each on 16 vCPUs (AMD EPYC, Intel Xeon).", "rev-vdW-DF2 force constants of a molecule by finite differences in VASP, 9 runs (15 to 45 atoms): 1,482 to 6,335 s each on 16 vCPUs (AMD EPYC, Intel Xeon).", "single points on a molecule, up to r²SCAN+rVV10, in VASP, 2 runs (15 to 45 atoms): 243 to 769 s each on 16 vCPUs (AMD EPYC).", "single points on a molecule, up to PBE0, in VASP, 2 runs (15 to 45 atoms): 386 to 2,245 s each on 16 vCPUs (AMD EPYC)."]}